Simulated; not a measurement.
{"formula": "Ra3Mn2RuO9", "space_group": "R3m", "property": "relaxed structure and formation energy", "method": {"name": "r²SCAN+U (U = 1.7 eV on Mn)", "program": "dft", "known_error": "On oxides and halides with a U in our tests, it missed measured formation enthalpies by 0.03 eV per atom and volumes by 1% on average."}, "notes": ["DFT took every step of the relaxation. No distortion of lower symmetry was looked for, except any that an order of spins or orbitals brings, so the crystal may be unstable against one.", "The values with spin–orbit coupling rest on a further run, with no atom moved and the spins started along c. All the others leave it out.", "The hull is built from a list of measured and predicted phases of these elements, in the same method. Most of those were relaxed by a learned potential and then loosely by DFT, which in a few left the potential's cell as it was.", "The energies of the metals with a U, and of O₂, F₂ and Cl₂, each have a shift that is fitted to measured formation enthalpies.", "A label such as Ra1 counts that element's sites, in the structure's order.", "The formation energy is relative to bcc Ra, Mn's fitted energy, hcp Ru and O₂'s fitted energy.", "Our list of phases has no other structure of this formula, so none was compared.", "Nearly all the compounds of Ra from which the hull is built are copies of like elements' compounds, so a missing competing phase is likelier than usual.", "Radium has no stable isotope, so this crystal is radioactive.", "Its gap is called direct or indirect in the zone of the magnetic cell, which is twice as large as the crystal's primitive cell and folds its bands.", "The magnetic orders were compared without spin–orbit coupling, which is strong on Ru, and can change which is lowest.", "r²SCAN+U can choose the wrong magnetic order, or give one to a crystal that really has none."], "caution": "Some of these results are doubtful; see the notes after them.", "structure": {"cell": {"a": 5.834, "c": 21.452}, "sites": [["Ra", "3a", 0, 0, 0], ["Ra", "3a", 0, 0, 0.2175], ["Ra", "3a", 0, 0, 0.4363], ["Mn", "3a", 0, 0, 0.72], ["Mn", "3a", 0, 0, 0.8365], ["Ru", "3a", 0, 0, 0.6005], ["O", "9b", 0.143, 0.857, 0.7774], ["O", "9b", 0.1709, 0.8291, 0.5506], ["O", "9b", 0.1869, 0.8131, 0.3294]], "relaxed_in": "r²SCAN+U (U = 1.7 eV on Mn)", "before_relaxation": {"source": "a guess, made by putting other elements into another crystal's structure, with its cell estimated from like compounds, by learned potentials and a fit to DFT's volumes", "space_group": "R3m", "cell": {"a": 5.833, "c": 21.427}, "sites": [["Ra", "3a", 0, 0, 0], ["Ra", "3a", 0, 0, 0.2164], ["Ra", "3a", 0, 0, 0.4343], ["Mn", "3a", 0, 0, 0.7171], ["Mn", "3a", 0, 0, 0.835], ["Ru", "3a", 0, 0, 0.5985], ["O", "9b", 0.1469, 0.8531, 0.7754], ["O", "9b", 0.1717, 0.8283, 0.5498], ["O", "9b", 0.1812, 0.8188, 0.3282]]}}, "values": {"formation_energy_eV_per_atom": -2.323, "energy_above_hull_meV_per_atom": 26, "band_gap_eV": 0.46, "gap_is_direct": false, "least_direct_gap_eV": 0.5, "density_g_per_cm3": 8.14, "volume_Å3_per_atom": 14.05, "magnetic_order": "antiferromagnetic", "kind_of_order_is_decided_in_this_method": false, "net_moment_μB_per_formula_unit": 0.0, "formation_energy_with_spin_orbit_eV_per_atom": -2.322, "band_gap_with_spin_orbit_eV": 0.45, "dimensions_of_bonding": 3, "is_polar": true, "nearest_neighbours_Å": {"Mn–O": 1.9, "Ru–O": 1.99, "Ra–O": 2.92}, "neighbours": {"Ra1, Ra2 and Ra3": "12 O at 2.92 to 3.06 Å", "Mn1 and Mn2": "6 O at 1.90 to 1.93 Å [MnO₆ octahedron, angles 81 to 97°]", "Ru": "6 O (3 at 1.99 and 3 at 2.03 Å) [RuO₆ octahedron, angles 80 to 95°]", "O1": "2 Mn at 1.90 and 1.92 Å (82° apart) and 4 Ra (2 at 2.93, 1 at 2.99 and 1 at 3.06 Å)", "O2 and O3": "1 Mn at 1.92 to 1.93 Å, 1 Ru at 1.99 to 2.03 Å (Mn–O–Ru 82 to 180°) and 4 Ra at 2.92 to 3.06 Å"}, "shortest_distances_of_other_pairs_Å": {"Mn–Mn": 2.5, "Mn–Ru": 2.56, "Ra–Mn": 3.51, "Ra–Ru": 3.52}, "lowest_mixture_of_other_formulas": [{"formula": "RaMnO3", "space_group": "P6_3/mmc", "share_of_atoms": 0.667, "formation_energy_eV_per_atom": -2.487, "structure_is_by_analogy": true}, {"formula": "RaRuO3", "space_group": "R-3m", "share_of_atoms": 0.333, "formation_energy_eV_per_atom": -2.071, "structure_is_by_analogy": true}], "energy_above_that_mixture_meV_per_atom": 26}, "notes_on_the_results": {"notes": ["Through its 12 O, Ra1 shares faces with 7 Ra, 4 Mn and 3 Ru, and corners with 9 Ra and 3 Mn. Through its 12 O, Ra2 shares faces with 8 Ra, 3 Mn and 3 Ru, and corners with 6 Ra and 6 Mn. Through its 12 O, Ra3 shares faces with 7 Ra, 6 Mn and 1 Ru, and corners with 9 Ra and 3 Ru. Through its 6 O, Mn1 shares faces with 6 Ra, 1 Mn and 1 Ru, and corners with 6 Ra. Through its 6 O, Mn2 shares faces with 7 Ra and 1 Mn, and corners with 3 Ra and 3 Ru. Through its 6 O, Ru shares faces with 7 Ra and 1 Mn, and corners with 3 Ra and 3 Mn.", "The relaxed crystal is itself among the listed phases, one built by analogy with a form of Ba₃Mn₂RuO₉.", "The magnetic order is in doubt, since the runs that ranked the orders may have filled the orbitals differently.", "In its magnetic order, a distortion strains the crystal by up to 0.7% and shifts atoms by up to 0.03 Å, which is averaged out in the structure that is given. Before that averaging, Ru has 6 O at 1.98 to 2.07 Å; Mn1 has 6 O (4 at 1.90 and 2 at 1.93 Å).", "Occupations of the d shells' natural orbitals, out of 1 for each spin, with U = 1.7 eV on Mn: Mn1, majority 0.99 × 2, 0.98, 0.53, 0.49 and minority 0.33 × 2, 0.14 × 3; Mn2, majority 0.99 × 3, 0.48 × 2 and minority 0.31 × 2, 0.18, 0.15 × 2.", "The electrons with a U may settle in several states, and this is the lowest that a search found in this cell.", "The crystal has moments on Ru, which has no U, and in our tests on such compounds the gap in r²SCAN+U was typically a third of HSE06's."]}, "run_times": {"relaxation_and_ground_state": ["r²SCAN+U single point, 27 runs: from 30 s (15 atoms, 108 k-points, light settings) to 3.0 min (15 atoms, 200 k-points, spin-polarised) on 4 vCPUs (Intel Xeon), summing to 44 min.", "r²SCAN+U single point, 18 runs (30 atoms, spin-polarised): from 27 s (49 k-points, light settings) to 3.3 min (96 k-points) on 16 vCPUs, summing to 26 min.", "r²SCAN+U search for the lowest filling of the orbitals, 2 runs (spin-polarised, light settings): 75 s (15 atoms, 16 k-points) and 96 s (30 atoms, 9 k-points) on 4 vCPUs (Intel Xeon).", "r²SCAN+U relaxation, 7 runs (spin-polarised): from 82 s (15 atoms, 108 k-points, 6 steps) to 15 min (30 atoms, 50 k-points, 9 steps) on 16 vCPUs (Intel Xeon), summing to 38 min.", "r²SCAN+U single point with band energies, 3 runs (30 atoms, spin-polarised): from 1.7 min (36 k-points, bands at 14 k-points) to 9.6 min (96 k-points, bands at 121 k-points) on 16 vCPUs (Intel Xeon), summing to 15 min.", "r²SCAN+U+SOC single point with band energies (30 atoms, 36 k-points, bands at 14 k-points): 5.7 min on 16 vCPUs (AMD EPYC).", "Together these used 26 vCPU-hours."]}}